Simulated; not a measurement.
{"formula": "Lu2Ni2In", "space_group": "P4/mbm", "property": "relaxed structure and formation energy", "method": {"name": "r²SCAN", "program": "dft", "known_error": "On alloys and other crystals with few anions or none in our tests, it missed measured formation enthalpies by 0.05 eV per atom and volumes by 1.5% on average. Its competing phases and elements may have used any of our builds. Put on one zero, their energies agreed within 0.13 meV per atom in nine of ten, but about one magnetic run in fifty ended in another state."}, "notes": ["A learned potential took the relaxation's first steps, and DFT finished it. No distortion of lower symmetry was looked for, except any that an order of spins or orbitals brings, so the crystal may be unstable against one.", "The hull is built from a list of measured and predicted phases of these elements, in the same method. Most of those were relaxed by a learned potential and then loosely by DFT, which in a few left the potential's cell as it was.", "In our tests the cohesive energies of 22 transition metals missed by 0.4 eV per atom on average, and a compound carries its elements' errors in proportion.", "The states at the Fermi level are averaged over about 0.1 eV.", "The formation energy is relative to hcp Lu (ferromagnetic in r²SCAN, unlike the real metal; the moments lower that metal by about 25 meV per Lu atom), ferromagnetic fcc Ni and tetragonal In.", "A real form can lie above another if it is made at high pressure or temperature. DFT can also misrank two forms, as r²SCAN puts rutile above anatase, and hcp Co above bcc."], "structure": {"cell": {"a": 7.257, "c": 3.525}, "sites": [["Lu", "4g", 0.1744, 0.6744, 0], ["Ni", "4h", 0.3804, 0.8804, 0.5], ["In", "2b", 0, 0, 0.5]], "relaxed_in": "r²SCAN", "before_relaxation": {"source": "a calculated one from the Materials Project", "space_group": "P4/mbm", "cell": {"a": 7.236, "c": 3.443}, "sites": [["Lu", "4g", 0.1727, 0.6727, 0], ["Ni", "4h", 0.3795, 0.8795, 0.5], ["In", "2b", 0, 0, 0.5]]}}, "values": {"formation_energy_eV_per_atom": -0.524, "energy_above_hull_meV_per_atom": 28, "cohesive_energy_eV_per_atom": 4.6, "band_gap_eV": 0.0, "states_at_fermi_level_per_eV_per_atom": 0.53, "unenhanced_sommerfeld_coefficient_mJ_per_K2_per_mol_of_atoms": 1.25, "density_g_per_cm3": 10.42, "volume_Å3_per_atom": 18.56, "magnetic_order": "none", "dimensions_of_bonding": 3, "is_polar": false, "nearest_neighbours_Å": {"Ni–Ni": 2.46, "Lu–Ni": 2.75, "Ni–In": 2.89}, "neighbours": {"Lu": "6 Ni (2 at 2.75 and 4 at 2.80 Å), 4 In at 3.21 Å and 3 Lu (2 at 3.52 and 1 at 3.58 Å)", "Ni": "1 Ni at 2.46 Å, 6 Lu (2 at 2.75 and 4 at 2.80 Å) and 2 In at 2.89 Å", "In": "4 Ni at 2.89 Å, 8 Lu at 3.21 Å and 2 In at 3.52 Å"}, "lowest_mixture_of_other_formulas": [{"formula": "Lu5Ni2In4", "space_group": "Pbam", "share_of_atoms": 0.55, "formation_energy_eV_per_atom": -0.573, "structure_is_from": "the Materials Project"}, {"formula": "LuNi2", "space_group": "Fd-3m", "share_of_atoms": 0.45, "formation_energy_eV_per_atom": -0.464, "structure_is_from": "the Materials Project"}], "energy_above_that_mixture_meV_per_atom": 0}, "notes_on_the_results": {"notes": ["The crystal lies 28 meV per atom above another structure of this formula, one from the Materials Project in space group Cmmm. That structure has a formation energy of −0.553 eV per atom and 19.1 Å³ per atom, and is listed with 5 atoms in its primitive cell. On its own mesh of k-points, that structure's gap is zero in r²SCAN. The Materials Project or the COD lists a sample in that space group.", "The relaxed crystal is itself among the listed phases, one from the Materials Project, and the Materials Project or the COD lists a sample in its space group.", "No lower state came from starting with parallel or opposed spins."]}, "run_times": {"relaxation_and_ground_state": ["r²SCAN single point, 9 runs (10 atoms): from 14 s (180 k-points, light settings) to 78 s (180 k-points, spin-polarised, light settings) on 4 vCPUs (Intel Xeon), summing to 4.5 min.", "r²SCAN single point, 3 runs (20 atoms, 96 k-points, spin-polarised, light settings): 12 to 15 s each on 16 vCPUs, summing to 40 s.", "r²SCAN relaxation, 2 runs (10 atoms): 7 s (275 k-points, 5 steps) and 12 s (450 k-points, 4 steps) on 16 vCPUs (AMD EPYC).", "r²SCAN single point with band energies (10 atoms, 224 k-points, bands at 139 k-points): 7 s on 16 vCPUs (AMD EPYC).", "Together these used 35 vCPU-minutes."]}}